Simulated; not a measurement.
{"formula": "MgRhSn2", "space_group": "Cmcm", "property": "orbital make-up of the electronic states", "method": {"name": "r²SCAN, with Löwdin's projections of the states", "program": "our DFT code", "known_error": "In our tests on 61 crystals, our DFT code and VASP agreed within 0.05 eV on a centre and 1 point on a share nine times in ten, but another choice of orbitals often changes a share by 10 to 60% of itself, and typically moves a centre by 0.1 eV, or by 0.3 for an early metal's d and 0.7 for a metal's p."}, "notes": ["Our DFT code projects the states on free atoms' orbitals, made orthogonal by Löwdin's method, and our own script averages over energy, so counts and shares are approximate.", "A shell's centre is the mean energy of the middle 80% of its filled states, over all its element's atoms, and its marks are the means around their 10% and 90% points. Its count includes its share of the bonds, so a formally empty shell has one too.", "Energies are from the Fermi level, and states are counted down to −12 eV, or −17 for Sn 5s and Sn 5p. A shell may have gaps between its marks, so its centre is a mean and needn't be a level. Weight in a distant band can pull a mark far out, and the centre too.", "Densities of states are of both spins, and are converged to about 5%, except beside narrow peaks and in dips. Those at the Fermi level are averaged over about 0.1 eV, so beside a steep edge they take in its tail.", "The rest of the states lies in shells that aren't named, such as most elements' outer s, or in no orbital, as between the atoms. Most metals' empty p shells aren't projected on, so their neighbours' counts and shares take in part of that weight.", "These states are calculated without spin–orbit coupling, which would split Sn 5p."], "structure": {"cell": {"a": 4.045, "b": 9.867, "c": 8.151}, "sites": [["Mg", "4c", 0, 0.067, 0.25], ["Rh", "4c", 0, 0.7828, 0.25], ["Sn", "8f", 0, 0.3571, 0.0462]], "relaxed_in": "r²SCAN", "starting_structure": "a calculated one from the Alexandria database"}, "values": {"filled_shells": {"Rh 4d": {"electrons_per_atom": 8.6, "centre_eV": -2.74, "lower_mark_eV": -4.5, "upper_mark_eV": -1.4}, "Sn 5s": {"electrons_per_atom": 1.4, "centre_eV": -7.81, "lower_mark_eV": -10.4, "upper_mark_eV": -2.7}, "Sn 5p": {"electrons_per_atom": 2.9, "centre_eV": -3.59, "lower_mark_eV": -7.7, "upper_mark_eV": -0.8}}, "states_at_the_fermi_level_per_eV_per_atom": 0.32, "mean_states_per_eV_per_atom_in_ranges_from_the_fermi_level": {"−1.5 to 0 eV": 0.41, "−0.3 to 0 eV": 0.33, "0 to 0.3 eV": 0.28, "0 to 1.5 eV": 0.31}, "shares_at_the_fermi_level_percent": {"Sn 5p": 46, "Rh 4d": 29, "Sn 5s": 8, "the rest": 17}, "states_at_the_fermi_level_per_eV_per_atom_of_its_element": {"Rh 4d": 0.36, "Sn 5s": 0.052, "Sn 5p": 0.29}}, "ground_state": {"method": "r²SCAN", "program": "our DFT code", "energy_above_hull_meV_per_atom": 0, "magnetic_order": "none"}, "notes_on_the_results": {"notes": ["Within 1.5 eV of the Fermi level the density of states, per eV and atom and averaged over about 0.1 eV, is highest (0.58) at the lower end of that range. Within 1.5 eV of the Fermi level it is lowest (0.25) at +0.55 eV."]}, "run_times": {"this_property": ["Our DFT code, r²SCAN single point with density of states (8 atoms, 500 k-points, 2,592-point k-mesh for the density of states): 24 s on 16 vCPUs (AMD EPYC)."]}}